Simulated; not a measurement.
{"conductor": "Ru (hcp)", "grain_boundary": "asymmetric 70° boundary (10 -6 -4 1)/(8 -6 -2 -9)", "guest": "H", "series": ["One H atom in each repeat of the asymmetric 70° boundary (10 -6 -4 1)/(8 -6 -2 -9) of Ru (hcp)"], "method_of_the_energies": "Plane-wave PAW DFT in our DFT code, at 0 K, without vibrations or spin–orbit coupling. The periodic cell has 238 atoms, and two boundaries about 16 Å apart, which an inversion makes alike. r²SCAN relaxed its atoms (to 0.015 eV/Å, on a coarser mesh, and without the program's test for saddles) and its third vector. The energies are single points on a mesh of 20 k-points in the whole zone, in a single layer along the normal, with a Gaussian smearing of 0.15 eV extrapolated to none, and with the search for lower electronic states on. Those in PBEsol and RPBE are on r²SCAN's structures, scaled evenly to each method's own bulk volume. The plane waves fade out smoothly around 540 eV in r²SCAN, 510 eV in PBEsol and 510 eV in RPBE. The segregation energy is the cost of moving the guest to the boundary from the perfect crystal, so a negative one favours the boundary. In the perfect crystal the guest has the lowest of 3 forms that r²SCAN relaxed, in holes that a learned potential proposed or in an atom's place. That cell is fixed, and has 144 sites and 66 k-points. Any of the host's atoms that are gained or lost count at the bulk's energy. The clean boundary has the same cutoffs and k-points.", "method_of_the_resistance": "Landauer transmission at zero bias between two semi-infinite perfect crystals, from plane-wave PAW DFT in our DFT code, in r²SCAN, PBEsol and LAK (the meta-GGA of Lebeda, Aschebrock and Kümmel), all on one structure. The junction's potential comes from a slab of 344 atoms, with about 15 Å or more of each crystal, k-points that span 38 Å or more, a Gaussian smearing of 0.1 eV and no search for lower electronic states. Each crystal's potential comes from a bulk run of its own. The plane waves fade out smoothly around 540 eV in r²SCAN, 510 eV in PBEsol and 570 eV in LAK. The conductance per area, G, is averaged over the electrons' energies at 300 K, with the atoms at rest, and is summed over 52 inequivalent k-points in r²SCAN, on a fixed mesh of 10×10. With G₁ and G₂ the perfect crystals' ballistic conductances, the specific resistance is 1/G − (1/G₁ + 1/G₂)/2, a formula that takes the arriving electrons' directions to be randomised. 1 fΩ m² is 10⁻¹⁵ Ω m². The junction is one boundary of the periodic cell, cut midway to the next on each side, and not relaxed again. The program's second, refined self-consistent run was left out.", "structure_found_by": "The clean boundary is the lowest that r²SCAN relaxed after a search on learned potentials. The learned potential PET-MAD relaxed one H atom in each of 152 of the boundary's holes, which gave 112 unlike sites that lie within 4 Å of its plane and beside a disturbed atom. This series takes that potential's three lowest, and others spread evenly over its ranks. This one was number 80 from the lowest, and r²SCAN relaxed it, with no annealing. The guests repeat with the cell.", "tests": "For three lone O and C atoms at such boundaries in Ru and Cu, finer meshes at the boundary changed the segregation energy by at most 0.025 eV (2.5%). A finer sum over k-points, with 15 Å of each crystal in place of 11, changed the added resistance by at most 3% of itself. Thicker grains weren't tested with a guest. Without one, grains about 1.7 times as thick changed the resistance by 7% in MoSi2, by 4% in Cu and by under 2% in seven other conductors. On 15 ordered grain boundaries in 11 conductors, 25 Å of each crystal in the slab changed the resistance by at most 0.5%. As a second code, SIESTA with TBtrans repeated 21 of our smaller general boundaries and faults in PBEsol, on the same structures and by the same formula. Of those, 9 had guests, and all were drawn at random. Our DFT code's whole resistance differed from SIESTA's by a median 0.9%, and by at most 19%.", "lab_check": "We found no usable measurement of what a known amount of an impurity adds to a boundary's resistance. On elemental metals' clean boundaries this method missed its lab check, as in earlier studies, since real polycrystals resisted up to several times as much. These energies haven't been compared with measurements.", "geometry": {"chosen": "At random, from the boundaries with unlike planes on the two sides that fit a small periodic cell, are turned by over 15° and lie over 10° from a symmetric one. It stands for a general boundary, but isn't a draw from a real film's.", "lower grain": {"plane": "(10 -6 -4 1)", "along_x": "[0 -1 1 -2]"}, "upper grain": {"plane": "(8 -6 -2 -9)", "along_x": "[-2 -5 7 0]"}, "disorientation_deg": 70, "that_smallest_equivalent_rotation's_axis_from_the_boundary's_normal_deg": 36, "largest_strain_of_either_grain_in_the_plane_percent": 0.14, "r²SCAN_lattice_constants_A": [2.704, 2.704, 4.262]}, "guests_per_nm2": 0.99, "segregation_energy_eV": {"r²SCAN": 0.32, "PBEsol": 0.41, "RPBE": 0.32}, "resistance": {"r²SCAN": {"specific_resistance_fOhm_m2": 0.851, "conductance_per_fOhm_m2": 0.6735, "perfect_crystal's_ballistic_conductance_per_fOhm_m2": {"lower grain": 1.48, "upper grain": 1.69}, "percent_of_channels_reflected": {"lower grain": 54.6, "upper grain": 60.0}, "percent_that_must_reflect_for_want_of_a_channel_at_the_same_wavevector_of_this_cell": {"lower grain": 0.0, "upper grain": 12.0}, "change_in_the_resistance_on_every_other_k_point_percent": 0.7}, "PBEsol": {"specific_resistance_fOhm_m2": 0.852, "conductance_per_fOhm_m2": 0.6718, "perfect_crystal's_ballistic_conductance_per_fOhm_m2": {"lower grain": 1.48, "upper grain": 1.68}, "percent_of_channels_reflected": {"lower grain": 54.5, "upper grain": 60.0}, "percent_that_must_reflect_for_want_of_a_channel_at_the_same_wavevector_of_this_cell": {"lower grain": 0.0, "upper grain": 13.0}, "change_in_the_resistance_on_every_other_k_point_percent": 0.5}, "LAK": {"specific_resistance_fOhm_m2": 0.86, "conductance_per_fOhm_m2": 0.6697, "perfect_crystal's_ballistic_conductance_per_fOhm_m2": {"lower grain": 1.48, "upper grain": 1.69}, "percent_of_channels_reflected": {"lower grain": 54.9, "upper grain": 60.3}, "percent_that_must_reflect_for_want_of_a_channel_at_the_same_wavevector_of_this_cell": {"lower grain": 0.0, "upper grain": 12.0}, "change_in_the_resistance_on_every_other_k_point_percent": 0.6}}, "its_range_across_methods_as_percent_of_their_mean": 1.1, "resistivity_that_one_such_boundary_across_a_line_every_10_nm_would_add_uOhm_cm": {"r²SCAN": 8.51, "PBEsol": 8.52, "LAK": 8.6}, "the_clean_boundary": {"r²SCAN_energy_J_m2": 2.21, "specific_resistance_fOhm_m2": {"r²SCAN": 0.76, "PBEsol": 0.763, "LAK": 0.765}}, "added_resistance": {"fOhm_m2": {"r²SCAN": 0.091, "PBEsol": 0.089, "LAK": 0.095}, "as_percent_of_the_clean": {"r²SCAN": 12.0, "PBEsol": 11.7, "LAK": 12.4}, "agreement": "Every method has the resistance rise.", "fOhm_m2_on_every_other_k_point": {"r²SCAN": 0.094, "PBEsol": 0.093, "LAK": 0.097}}, "the_boundary": {"about": "In r²SCAN, against the perfect crystal with as many atoms. An atom is disturbed if its dozen or so nearest neighbours lie, as a root mean square, over 0.26 Å from their places on either side. Those counts, the distances and the holes are of the host's atoms alone. A guest's neighbours reach to 1.25 times its shortest bond to another element, allowing for the atoms' sizes.", "guests": [{"height_over_the_boundary's_plane_A": -1.6, "neighbours_A": [["Ru", 1.83], ["Ru", 1.85], ["Ru", 1.88], ["Ru", 1.92]], "Voronoi_volume_A3": 9.4, "Bader_charge_e": -0.24}], "the_guest_in_the_bulk": {"sort": "an added atom", "neighbours_A": [["Ru", 1.93], ["Ru", 1.93], ["Ru", 1.93], ["Ru", 1.93], ["Ru", 1.93], ["Ru", 1.93]], "Voronoi_volume_A3": 7.2, "Bader_charge_e": -0.23}, "farthest_that_a_host_atom_moved_A": 0.87, "with_the_guests": {"repeat's_area_A2": 100.7, "excess_volume_A3_per_A2": 0.33, "disturbed_atoms_per_nm2": 40.7, "thickness_of_their_layer_A": 7.2, "change_in_pairs_within_3.24_A_per_nm2": {"Ru–Ru": -19.9}, "shortest_distances_A": {"Ru–Ru": {"here": 2.41, "in_the_bulk": 2.64}}, "roomiest_hole's_distance_to_its_atoms_A": {"here": 2.11, "in_the_bulk": 1.89}}, "clean": {"repeat's_area_A2": 100.7, "excess_volume_A3_per_A2": 0.29, "disturbed_atoms_per_nm2": 38.7, "thickness_of_their_layer_A": 6.9, "change_in_pairs_within_3.24_A_per_nm2": {"Ru–Ru": -16.9}, "shortest_distances_A": {"Ru–Ru": {"here": 2.39, "in_the_bulk": 2.64}}, "roomiest_hole's_distance_to_its_atoms_A": {"here": 2.11, "in_the_bulk": 1.89}}}, "structure": {"repeat_in_the_plane_A": [[9.7382, 0.0, 0.0], [4.1066, 10.3436, 0.0]], "lower_crystal": {"fills_the_heights_below_A": -0.134, "vectors_A": [[-9.7382, 0.0, 0.0], [-4.1066, -10.3436, 0.0], [-3.7427, -2.0334, 0.2681]], "atoms_A": [["Ru", 5.054, 1.687, -1.586], ["Ru", 3.558, 0.169, -0.022]]}, "atoms_between_A": [["Ru", 3.56, 0.164, -0.045], ["Ru", 10.285, 10.18, 0.045], ["Ru", 3.908, 8.485, 0.287], ["Ru", 6.541, 8.132, 0.323], ["Ru", 9.918, 6.436, 0.549], ["Ru", 2.798, 6.115, 0.575], ["Ru", 6.181, 4.42, 0.778], ["Ru", 8.794, 4.07, 0.797], ["Ru", 2.449, 2.377, 1.027], ["Ru", 5.059, 2.043, 1.072], ["Ru", 8.425, 0.342, 1.308], ["Ru", 1.319, 0.002, 1.346], ["Ru", 8.782, 8.66, 1.602], ["Ru", 11.401, 8.318, 1.686], ["Ru", 5.03, 6.623, 1.888], ["Ru", 7.661, 6.283, 1.932], ["Ru", 11.05, 4.576, 2.093], ["Ru", 3.944, 4.25, 2.139], ["Ru", 9.938, 2.193, 2.398], ["Ru", 7.316, 2.556, 2.408], ["Ru", 3.556, 0.504, 2.656], ["Ru", 6.163, 0.205, 2.668], ["Ru", 3.917, 8.85, 2.921], ["Ru", 6.501, 8.488, 2.993], ["Ru", 9.94, 6.784, 3.246], ["Ru", 2.793, 6.505, 3.295], ["Ru", 8.821, 4.398, 3.457], ["Ru", 6.189, 4.765, 3.483], ["Ru", 5.05, 2.435, 3.674], ["Ru", 2.443, 2.704, 3.716], ["Ru", 8.384, 0.713, 3.942], ["Ru", 1.32, 0.36, 3.983], ["Ru", 8.824, 8.966, 4.19], ["Ru", 11.437, 8.723, 4.393], ["Ru", 7.619, 6.636, 4.552], ["Ru", 5.021, 7.052, 4.674], ["Ru", 11.027, 4.856, 4.74], ["Ru", 3.956, 4.629, 4.755], ["Ru", 9.981, 2.477, 5.009], ["Ru", 7.347, 2.903, 5.086], ["H", 5.297, 1.328, 5.107], ["Ru", 3.517, 0.78, 5.346], ["Ru", 8.802, 4.917, 5.98], ["Ru", 12.21, 6.734, 6.013], ["Ru", 7.0, 8.659, 6.032], ["Ru", 9.681, 7.484, 6.076], ["Ru", 10.023, 10.268, 6.135], ["Ru", 6.17, 5.218, 6.262], ["Ru", 5.035, 2.832, 6.265], ["Ru", 8.579, 0.16, 6.358], ["Ru", 2.365, 2.789, 6.56], ["Ru", 1.333, 0.218, 6.594], ["Ru", 4.379, 8.33, 6.743], ["Ru", 3.693, 4.903, 7.177], ["Ru", 9.523, 2.398, 7.37], ["Ru", 10.812, 4.866, 7.456], ["Ru", 11.489, 8.622, 7.516], ["Ru", 7.017, 1.838, 7.717], ["Ru", 7.754, 6.781, 7.865], ["Ru", 8.889, 9.137, 8.126], ["Ru", 4.291, 1.398, 8.133], ["Ru", 7.981, 4.235, 8.15], ["Ru", 5.174, 6.482, 8.513], ["Ru", 6.25, 8.856, 8.584], ["Ru", 5.511, 3.82, 8.607], ["Ru", 1.702, 1.232, 8.783], ["Ru", 2.466, 6.184, 9.057], ["Ru", 2.81, 3.507, 9.094], ["Ru", 8.846, 0.761, 9.24], ["Ru", 3.633, 8.493, 9.344], ["Ru", 9.571, 5.763, 9.569], ["Ru", 9.986, 3.158, 9.704], ["Ru", 6.21, 0.385, 9.757], ["Ru", 10.713, 8.163, 9.876], ["Ru", 6.943, 5.407, 10.138], ["Ru", 7.346, 2.704, 10.174], ["Ru", 3.593, -0.002, 10.313], ["Ru", 8.082, 7.761, 10.369], ["Ru", 4.343, 5.041, 10.612], ["Ru", 4.712, 2.374, 10.668], ["Ru", 5.107, 10.024, 10.859], ["Ru", 5.479, 7.421, 10.939], ["Ru", 11.484, 4.69, 11.184], ["Ru", 2.118, 2.04, 11.259], ["Ru", 12.2, 9.642, 11.426], ["Ru", 2.855, 7.052, 11.489], ["Ru", 8.84, 4.297, 11.713], ["Ru", 9.224, 1.654, 11.747], ["Ru", 9.566, 9.276, 11.959], ["Ru", 9.964, 6.673, 12.011], ["Ru", 6.22, 3.915, 12.246], ["Ru", 6.585, 1.282, 12.268], ["Ru", 6.966, 8.917, 12.491], ["Ru", 7.346, 6.305, 12.552], ["Ru", 3.61, 3.554, 12.776], ["Ru", 3.978, 0.933, 12.817], ["Ru", 4.344, 8.551, 13.04], ["Ru", 4.726, 5.939, 13.079], ["Ru", 10.71, 3.186, 13.315], ["Ru", 1.354, 0.566, 13.351], ["Ru", 11.458, 8.181, 13.577], ["Ru", 11.84, 5.557, 13.623], ["Ru", 8.088, 2.809, 13.837], ["Ru", 8.47, 0.194, 13.889], ["Ru", 8.84, 7.809, 14.116], ["Ru", 9.217, 5.193, 14.159], ["Ru", 5.474, 2.447, 14.38], ["Ru", 9.956, 10.173, 14.424], ["Ru", 6.215, 7.444, 14.648], ["Ru", 6.594, 4.826, 14.688], ["Ru", 2.854, 2.082, 14.916], ["Ru", 7.333, 9.803, 14.957], ["Ru", 3.597, 7.069, 15.181], ["Ru", 3.975, 4.454, 15.228], ["Ru", 9.967, 1.711, 15.451], ["Ru", 4.712, 9.445, 15.501], ["Ru", 10.711, 6.702, 15.717], ["Ru", 11.089, 4.087, 15.761], ["Ru", 7.348, 1.344, 15.993], ["Ru", 11.831, 9.072, 16.036]], "upper_crystal": {"fills_the_heights_above_A": 16.143, "vectors_A": [[-9.7382, 0.0, 0.0], [-4.1066, -10.3436, 0.0], [0.7426, 4.988, 0.2679]], "atoms_A": [["Ru", 8.089, 6.333, 16.255], ["Ru", 8.467, 3.717, 16.299]]}}, "run_times": ["relaxations of the guest in the boundary's holes, on the learned potential PET-MAD (238 atoms): 523 s on 32 vCPUs (Intel Xeon).", "r²SCAN relaxation of the boundary with its guest, in our DFT code (238 atoms): 328 s on 32 vCPUs (AMD EPYC).", "r²SCAN single points of the grains' perfect crystals, in our DFT code, 2 runs (2 atoms): 10 to 12 s each on one H200.", "r²SCAN relaxation of the clean boundary, in our DFT code (236 atoms): 16 s on one H200.", "relaxations of the guest in the perfect crystal's holes, on the learned potential PET-MAD (145 atoms): 96 s on 32 vCPUs (AMD EPYC).", "r²SCAN relaxation of the guest in the perfect crystal, in our DFT code, 3 runs (144 to 145 atoms): 14 to 18 s each on one H200.", "r²SCAN single point of the perfect supercell, in our DFT code (144 atoms): 56 s on 16 vCPUs (AMD EPYC).", "r²SCAN single point of the guest in the perfect crystal, in our DFT code (145 atoms): 90 s on one H200.", "r²SCAN single point of the perfect supercell, in our DFT code (144 atoms): 72 s on one H200.", "PBEsol relaxation of the bulk, in our DFT code (2 atoms): 8 s on 16 vCPUs (AMD EPYC).", "PBEsol single point of the guest in the perfect crystal, in our DFT code (145 atoms): 52 s on one H200.", "PBEsol single point of the perfect supercell, in our DFT code (144 atoms): 40 s on one H200.", "RPBE relaxation of the bulk, in our DFT code (2 atoms): 9 s on 16 vCPUs (AMD EPYC).", "RPBE single point of the guest in the perfect crystal, in our DFT code (145 atoms): 69 s on one H200.", "RPBE single point of the perfect supercell, in our DFT code (144 atoms): 44 s on one H200.", "r²SCAN single point of the bicrystal with its guests, in our DFT code (238 atoms): 93 s on one H100.", "PBEsol single point of the bicrystal with its guests, in our DFT code (238 atoms): 49 s on one H100.", "PBEsol single points of the grains' perfect crystals, in our DFT code (2 atoms): 13 s on one H200.", "RPBE single point of the bicrystal with its guests, in our DFT code (238 atoms): 51 s on one H100.", "RPBE single points of the grains' perfect crystals, in our DFT code (2 atoms): 9 s on one H200.", "r²SCAN single point of the bicrystal, in our DFT code (236 atoms): 90 s on one H200.", "PBEsol single point of the bicrystal, in our DFT code (236 atoms): 50 s on one H200.", "RPBE single point of the bicrystal, in our DFT code (236 atoms): 46 s on one H200.", "r²SCAN transmission in our DFT code (344 atoms): 432 s on one H100.", "PBEsol transmission in our DFT code (344 atoms): 304 s on one H100.", "LAK transmission in our DFT code (344 atoms): 391 s on one H100.", "r²SCAN transmission in our DFT code (343 atoms): 297 s on one H200.", "PBEsol transmission in our DFT code (343 atoms): 279 s on one H200.", "LAK transmission in our DFT code (343 atoms): 324 s on one H200.", "r²SCAN relaxation of the boundary with its guests taken out again, in our DFT code (236 atoms): 405 s on 32 vCPUs (Intel Xeon)."]}